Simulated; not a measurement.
{"formula": "ZnSiAs2", "space_group": "I-42d", "property": "band gap", "method": {"name": "HSE06, without phonons or spin–orbit coupling, but for the values that name the coupling", "program": "dft", "known_error": "In our tests on 150 semiconductors to which it gave 1 to 4 eV, HSE06 missed the measured gap by 0.3 eV on average, and was up to about 1 eV too narrow in ionic ones."}, "notes": ["In our tests on 16 gaps under 4 eV, HSE06 with the coupling was 0.2 eV narrower than measured on average, and it can be 1 eV narrower in an ionic crystal."], "values": {"band_gap_eV": 1.77, "gap_type": "direct", "valence_top_at": "Γ", "conduction_bottom_at": "Γ", "least_direct_gap_eV": 1.77, "band_gap_with_spin_orbit_eV": 1.71}, "measured": ["The measured band gap is 1.74 eV, a pseudodirect gap, at an unstated temperature, taken here to be of the form with space group I-42d (quoted by Rashkeev et al., arXiv:cond-mat/9809378, 1998).", "A measured gap includes the effects of vibrations and of spin–orbit coupling, which usually narrow it, and an optical one is lower again by the exciton's binding. Where the gap is indirect, a value that isn't said to be direct or indirect may be the lowest direct gap.", "Measured: band gap 1.74 eV.", "Measured: band gap 1.74 eV (experimental pseudodirect gap quoted from Landolt-Börnstein).", "Measured: band gap 1.7 eV (chalcopyrite, 298 K).", "Measured: smallest direct gap 2.12 eV (chalcopyrite, 300 K, A transition, pseudodirect material).", "Measured: smallest direct gap 2.13 eV (chalcopyrite, 300 K, A transition, pseudodirect material).", "Measured: smallest direct gap 2.13 eV (chalcopyrite, 298 K)."], "structure": {"cell": {"a": 5.606, "c": 10.926}, "sites": [["Zn", "4a", 0, 0, 0], ["Si", "4b", 0, 0, 0.5], ["As", "8d", 0.2628, 0.25, 0.125]], "relaxed_in": "r²SCAN", "starting_structure": "a calculated one from the Materials Project"}, "ground_state": {"method": "r²SCAN", "program": "dft", "energy_above_hull_meV_per_atom": 0, "band_gap_eV": 1.43, "magnetic_order": "none"}, "notes_on_the_results": {"notes": ["The gap with spin–orbit coupling is HSE06's, less the 0.06 eV that the coupling takes from the gap in r²SCAN on this structure."]}, "run_times": {"this_property": ["HSE06 single point with band energies (8 atoms, 5×5×5 k-mesh, bands at 3 k-points): 1.8 min on 16 vCPUs (Intel Xeon).", "r²SCAN+SOC single point with band energies (8 atoms, 75 k-points, with a search for the band edges): 1.7 min on 16 vCPUs (Intel Xeon).", "Together these used 55 vCPU-minutes.", "Of these, the runs added for a study of the band edges with spin–orbit coupling used 27 vCPU-minutes."]}}